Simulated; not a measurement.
{"formula": "Sc2HfCo3", "space_group": "P4/mmm", "property": "magnetocrystalline anisotropy and orbital moments", "method": {"name": "r²SCAN with spin–orbit coupling, in the projected form, by second variation, summed by tetrahedra", "program": "dft", "known_error": "On 20 ferromagnetic metals in our tests, given their measured structures and orders, it had the measured easy direction for 16 and the anisotropy constant within a factor of two for 10, but another order can reverse its sign. r²SCAN has no unique form for spins that can tilt. On 60 random magnets with small cells, in the DFT code but with smearing, older PAW data and coarser k-meshes, the spin–orbit part in its multicollinear form, which we trust less, differed from the projected form's by a median of 21%, and had the other sign for 6. In the projected form, second variation came within 10% of self-consistent runs for 56 of the 58 of those that had both."}, "notes": ["With so heavy an element, second variation can be a third off a self-consistent result.", "The anisotropy is for 0 K, and includes the dipolar energy. We haven't tested the orbital moments against measurements.", "An element's sites are numbered as they come in the structure.", "The remaining notes are on the crystal's structure and ground state.", "r²SCAN can give a metal moments that are too large, or that the real one lacks, and can choose the wrong order."], "values": {"anisotropy_constant_MJ_per_m3": -0.31, "anisotropy_energy_meV_per_magnetic_atom": -0.06, "easy_plane_at_right_angles_to": "c", "direction_is_clear_of_the_k_point_error": true, "spin_magnetisation_T": 0.16, "orbital_moments_μB": {"spins along c": {"Sc": -0.006, "Hf": -0.032, "Co1": 0.04, "Co2": 0.048}, "spins along [110]": {"Sc": -0.012, "Hf": -0.022, "Co1": 0.041, "Co2": 0.046}}}, "structure": {"cell": {"a": 3.148, "c": 9.464}, "sites": [["Sc", "2g", 0, 0, 0.3355], ["Hf", "1a", 0, 0, 0], ["Co", "1d", 0.5, 0.5, 0.5], ["Co", "2h", 0.5, 0.5, 0.1599]], "relaxed_in": "r²SCAN", "starting_structure": "a calculated one from the Open Quantum Materials Database"}, "ground_state": {"method": "r²SCAN", "program": "dft", "energy_above_hull_meV_per_atom": 0, "magnetic_order": "ferromagnetic"}, "notes_on_the_results": {"notes": ["Spin–orbit coupling is added to the collinear state by second variation. In r²SCAN the spin moments within atomic spheres are Sc −0.35, Hf −0.27, Co1 1.21, Co2 1.20 μB. The magnetic atoms are taken to be those of Co1 and Co2.", "The spins lie in the plane at right angles to c. Along c they cost 0.060 meV per magnetic atom more, so K = −0.310 MJ/m³, to within about 0.101 from the k-points and how they are summed.", "In meV per magnetic atom, the energy along [110] less that along c is made of −0.051 from spin–orbit coupling in second variation with smearing, −0.009 from removing the smearing and +0.000 from the dipolar fields between the atoms (without a sample's shape). Half the change in each element's spin–orbit energy is Sc +0.005, Hf −0.045, Co +0.008. That splits what two elements cause together equally between them, and would add up to the first part if second order were exact. Here the shares add up to −0.032, which is far from it, so they are at best a rough guide to which element causes the anisotropy.", "Orbital moments are means over a site's atoms, projected on orthogonalised (Löwdin) atomic orbitals, in second variation, and positive where parallel to the atom's spin.", "The anisotropy field 2|K|/M would be 4.8 T, but no field, magnetic hardness or energy product is given as a value where μ₀M is under 0.2 T.", "The dipolar part is summed over the spin density of the run without spin–orbit coupling. It leaves out each atom's field on itself, taking an atom to be all the points that lie nearest to it.", "In its projected form, r²SCAN sees the spin density only along the direction that is being tested, so a tilt of the spins away from that direction has no exchange field.", "The finest k-mesh has 11,664 points. The directions' energies are summed on it by tetrahedra, which have no smearing but converge more slowly with the k-mesh. The density, the spin and orbital moments and the elements' shares have a Gaussian smearing of 0.1 eV. The PAW data and the cutoff, of 561 eV, are the defaults of the DFT code."]}, "run_times": {"this_property": ["r²SCAN single point (6 atoms, 432 k-points, spin-polarised): 30 s on 4 vCPUs (Intel Xeon).", "NumPy and SciPy, dipolar sum over the spin density: 6 s on 4 vCPUs (Intel Xeon).", "r²SCAN single point with force-theorem magnetic anisotropy, continued from the converged state, 2 runs (6 atoms, 432 k-points, spin-polarised): 4.2 min (3,456-point k-mesh for the non-self-consistent bands) and 8.2 min (11,664-point k-mesh for the non-self-consistent bands) on 4 vCPUs (Intel Xeon).", "Together these used 52 vCPU-minutes."]}}